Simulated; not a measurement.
{"formula": "PtS2", "space_group": "P-3m1", "property": "the phonon spectrum, its stability, and the vibrational entropy and zero-point energy", "method": {"name": "harmonic phonons, starting from the crystal as relaxed in r²SCAN+rVV10", "program": "dft", "settings": {"functional": "PBEsol"}, "run_in": "PBEsol", "as_run": ["The crystal was first relaxed again in that method, from 18.68 to 17.56 Å³ per atom (with c 7% shorter than in r²SCAN+rVV10). That method has no dispersion forces, so the low modes that move whole layers, chains or molecules are unsure."], "by_quantity": ["standard entropy: PBEsol, harmonic, at 298 K, on the crystal relaxed again in that; relaxed again to a c axis 7% shorter than its ground state's", "heat capacity: PBEsol, harmonic, at constant volume, at 298 K, on the crystal relaxed again in that; relaxed again to a c axis 7% shorter than its ground state's", "highest phonon at Γ without LO–TO splitting: PBEsol, harmonic, on the crystal relaxed again in that; relaxed again to a c axis 7% shorter than its ground state's"], "in_general": "Force constants come from frozen waves, after relaxing the crystal again if the functional is another, and the LO–TO splitting from Born charges. Anharmonicity is left out, so a structure that heat keeps stable can have imaginary modes. Soft modes depend strongly on the cell, and therefore on the functional. Nine in ten simple crystals' entropies lie within 6% of measured ones (76 tests; CRC Handbook; Robie and Hemingway, 1995). The DFT code gives the forces and Born charges. Our own scripts find the force constants and frequencies at the calculated wavevectors. phonopy interpolates between them, and the scripts sum over its modes."}, "notes": ["Dispersion: every mode's frequency in cm⁻¹ along three lines from Γ, in the reciprocal axes of the conventional cell, up to the wave that doubles the primitive cell. A point with * is interpolated."], "caution": "Some of these results are doubtful; see the notes after them.", "values": {"has_no_imaginary_phonon_by_PBEsol": "True (relaxed again to a c axis 7% shorter than its ground state's)", "lowest_optical_phonon_at_Γ_(negative_if_imaginary)_by_PBEsol_in_cm⁻¹": "297 (relaxed again to a c axis 7% shorter than its ground state's)", "highest_phonon_at_Γ_without_the_LO_shift_by_PBEsol_in_cm⁻¹": "327 (relaxed again to a c axis 7% shorter than its ground state's)", "lowest_phonon_among_the_waves_that_double_the_cell_(negative_if_imaginary)_by_PBEsol_in_cm⁻¹": "33 (relaxed again to a c axis 7% shorter than its ground state's)", "most_imaginary_phonon_(negative_or_0_if_there_is_none)_by_PBEsol_in_cm⁻¹": "0 (relaxed again to a c axis 7% shorter than its ground state's)", "top_of_the_phonon_spectrum_by_PBEsol_in_cm⁻¹": "365 (relaxed again to a c axis 7% shorter than its ground state's)", "mean_phonon_frequency_by_PBEsol_in_cm⁻¹": "250 (relaxed again to a c axis 7% shorter than its ground state's)", "ratio_of_the_lowest_phonon_gap's_upper_edge_to_its_lower_(1_if_there_is_no_gap)_by_PBEsol": "1.35 (relaxed again to a c axis 7% shorter than its ground state's)", "zero-point_energy_by_PBEsol_in_meV_per_atom": "46.4 (relaxed again to a c axis 7% shorter than its ground state's)", "vibrational_entropy_at_298_K_by_PBEsol_in_J/(K·mol_of_atoms)": "25.3 (relaxed again to a c axis 7% shorter than its ground state's)", "harmonic_heat_capacity_at_298_K_by_PBEsol_in_J/(K·mol_of_atoms)": "21.8 (relaxed again to a c axis 7% shorter than its ground state's)"}, "structure": {"cell": {"a": 3.552, "c": 5.127}, "sites": [["Pt", "1a", 0, 0, 0], ["S", "2d", "1/3", "2/3", 0.2391]], "relaxed_in": "r²SCAN+rVV10", "starting_structure": "a measured one from the Crystallography Open Database"}, "notes_on_the_results": {"notes": ["Harmonic phonons with PBEsol, by frozen waves at 13 distinct wavevectors, interpolated by phonopy from a superlattice that is at least 14 Å across. The crystal was first relaxed again in that method, from 18.68 to 17.56 Å³ per atom (with c 7% shorter than in r²SCAN+rVV10). That method has no dispersion forces, so the low modes that move whole layers, chains or molecules are unsure. With so small a gap the electrons are smeared by 0.15 eV, as a metal's are, which can put some of them across it. The band gap in PBEsol is too small for Born charges, so the LO–TO splitting is left out near Γ, and the top of each band of modes may be too low.", "Structure in PBEsol: {\"group\": \"P-3m1\", \"cell\": {\"a\": 3.572, \"c\": 4.768}, \"sites\": [[\"Pt\", \"1a\", 0, 0, 0], [\"S\", \"2d\", \"1/3\", \"2/3\", 0.251]]} Neighbours: Pt has 6 S at 2.38 Å [PtS₆ octahedron, angles 83 to 97°]. S has 3 Pt at 2.38 Å. The shortest Pt–Pt distance is 3.57 Å.", "Stability: no mode is imaginary at the wavevectors that were calculated, and the interpolation finds none between them, though it can miss a weak instability to a uniform strain.", "At Γ the optical modes are at 297 (×2), 306 (×2), 322 and 327 cm⁻¹. The whole spectrum's top is 365 cm⁻¹.", "On the zone's boundary, where a wave doubles the cell, the lowest mode at each point is 33 cm⁻¹ at A, 111 cm⁻¹ at L and 116 cm⁻¹ at M. The softest has 78% of its kinetic energy on Pt and 22% on S, and moves the atoms mostly along c.", "Branches, with each element's share of their kinetic energy: 3 from 0 to 191 cm⁻¹ (84% Pt, 16% S); 6 from 258 to 365 cm⁻¹ (92% S). The gap between them is 67 cm⁻¹ wide, and the frequency of its upper edge is 1.35 times that of its lower edge.", "The mean frequency is 250 cm⁻¹. By element it is 150 for Pt and 299 for S. At 298 K the root-mean-square displacement along one axis, averaged over all directions, is 0.077 Å for Pt and 0.087 Å for S.", "The zero-point energy is 46.4 meV per atom, and the vibrational free energy, with it, is 9 meV per atom at 298 K, −98 at 600 K and −298 at 1000 K. At 298 K the entropy is 25.3 and the heat capacity at constant volume 21.8 J/(K·mol of atoms), which is 87% of 3R. These leave out anharmonicity and thermal expansion.", "Along (ζ, 0, 0), ζ = 0: 0 (×3), 297 (×2), 306 (×2), 322, 327; ζ = 1/8*: 29, 40, 68, 301, 304, 311, 311, 320, 337; ζ = 1/4: 65, 84, 129, 297, 300, 316, 325, 327, 354; ζ = 3/8*: 100, 119, 174, 274, 288, 321, 333, 342, 356; ζ = 1/2: 116, 133, 191, 258, 280, 321, 336, 349, 352.", "Along (ζ, ζ, 0), ζ = 0: as above; ζ = 1/6*: 64, 105, 143, 296, 306, 309, 322, 327, 359; ζ = 1/4: 99, 147, 174, 278, 298, 298, 321, 323, 364; ζ = 1/3*: 114, 169 (×2), 279 (×2), 304, 312 (×2), 365; ζ = 1/2: 116, 133, 191, 258, 280, 321, 336, 349, 352.", "Along (0, 0, ζ), ζ = 0: as above; ζ = 1/8*: 13, 18 (×2), 295 (×2), 315 (×2), 324, 328; ζ = 1/4: 24, 31 (×2), 294 (×2), 326, 328 (×2), 331; ζ = 3/8*: 31, 39 (×2), 295 (×2), 328, 334, 338 (×2); ζ = 1/2: 33, 41 (×2), 295 (×2), 328, 335, 342 (×2).", "In PBEsol the crystal relaxed again to a c axis 7% shorter than its ground state's. So a difference from a value for the ground state's structure may be partly the structure's."], "on_the_method": {"caveats": ["Harmonic phonons with PBEsol, by frozen waves at 13 distinct wavevectors, interpolated by phonopy from a superlattice that is at least 14 Å across. The crystal was first relaxed again in that method, from 18.68 to 17.56 Å³ per atom (with c 7% shorter than in r²SCAN+rVV10). That method has no dispersion forces, so the low modes that move whole layers, chains or molecules are unsure.", "The band gap in PBEsol is too small for Born charges, so the LO–TO splitting is left out near Γ, and the top of each band of modes may be too low.", "In PBEsol the crystal relaxed again to a c axis 7% shorter than its ground state's. So a difference from a value for the ground state's structure may be partly the structure's."]}}, "run_times": {"this_calculation": ["PBEsol single point, 7 runs (3 atoms): from 3 s (864 k-points) to 82 s (3,072 k-points) on 4 vCPUs (Intel Xeon), summing to 4.1 min.", "PBEsol single point, 38 runs: from 9 s (6 atoms, 1,536 k-points) to 62 s (12 atoms, 768 k-points) on 16 vCPUs, summing to 20 min.", "PBEsol relaxation, 3 runs (3 atoms): from 3 s (384 k-points, 2 steps) to 12 s (384 k-points, 12 steps) on 4 vCPUs (Intel Xeon), summing to 25 s.", "phonopy, phonon spectrum and thermal properties from given force constants (3 atoms): 2 s on 4 vCPUs (Intel Xeon).", "phonopy, phonon dispersion from given force constants (3 atoms): 2 s on 4 vCPUs (Intel Xeon).", "Together these used 5.6 vCPU-hours."]}}